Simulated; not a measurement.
{"formula": "HfZr2Au", "space_group": "P4mm", "property": "optical response and colour of a metal", "method": {"name": "r²SCAN", "program": "dft", "known_error": "In our tests on 21 metals, its reflectance near 633 nm missed the measured one by 4 percentage points in the median, but by 19 to 28 in copper, TiN and AuAl₂, and in an earlier test by 38 in VN."}, "notes": ["The spectrum is that of independent particles, without local fields or spin–orbit coupling. The free electrons' damping isn't calculated, but taken as 0.1 eV. The transitions between bands are smeared by 0.1 eV, and their lifetimes, which would smooth peaks and dips, are left out.", "A reflectance is a flat surface's at normal incidence, and the colour is that of its mirror reflection in daylight. They and ε are means over polarisations. The film is free-standing and has that mean ε, and the sunlight is AM1.5G. The sphere is far smaller than the wavelength, and a value for a range is a mean over photon energy.", "r²SCAN puts the filled d bands of Au too high, so any transitions from them begin too low, in a true metal by some tenths of an eV.", "The lowest plasmon is taken as the first energy at which ε₁ rises through zero with an ε₂ under 2, or under 5 if that zero is sharp. The strongest peak of energy loss can lie far higher. Over 8 eV ε₁ often grazes zero, so the plasmon can be many eV wide, and another zero could have counted. Its energy hasn't been tested against measurement."], "values": {"unscreened_plasma_energy_of_free_electrons_eV": 2.99, "least_unscreened_plasma_energy_over_polarisations_eV": 2.4, "polarisation_of_plasmon_and_onset": "across c", "lowest_plasmon_eV": 15.35, "interband_onset_eV": null, "reflectance_percent": {"450 nm": 54, "550 nm": 63, "633 nm": 66, "650 nm": 66}, "permittivity_at_633_nm": {"ε1": -9.2, "ε2": 29}, "interband_ε2": {"0.5 eV": 79, "0.75 eV": 55, "1 eV": 42, "1.25 eV": 40, "1.5 eV": 32, "2 eV": 27, "3 eV": 14, "5 eV": 7.4}, "plasmonic_quality_−ε1/ε2_at_633_nm": 0.32, "colour_CIELAB": {"L*": 83, "a*": 0, "b*": 8, "C*": 8}, "sunlight_absorbed_by_an_opaque_piece_percent": 38, "daylight_through_a_10_nm_film_percent": 20, "width_of_hyperbolic_range_eV": 0.0, "absorption_of_a_small_sphere_in_water_um2_per_um3": {"400 to 700 nm": 15, "700 to 1350 nm": 4.0}, "mean_interband_ε2_from_800_to_2500_nm": 47}, "structure": {"cell": {"a": 3.226, "c": 8.185}, "sites": [["Hf", "1a", 0, 0, 0], ["Zr", "1a", 0, 0, 0.4651], ["Zr", "1b", 0.5, 0.5, 0.74], ["Au", "1b", 0.5, 0.5, 0.2223]], "relaxed_in": "r²SCAN", "starting_structure": "a calculated one from the Alexandria database"}, "ground_state": {"method": "r²SCAN", "program": "dft", "energy_above_hull_meV_per_atom": 52, "magnetic_order": "none"}, "notes_on_the_results": {"notes": ["The free electrons' plasma energy is 2.99 eV (3.2 across c and 2.4 along c). The plasmon is given for light polarised across c, where the crystal conducts best. That polarisation's ε₁ first rises through zero at 0.95 eV, but with an ε₂ of 42 that is too damped to count as a plasmon. The lowest zero that is sharp, or has little loss, is the plasmon at 15.35 eV.", "For light polarised across c, the ε₂ of the transitions between bands is already over 1 at 0.3 eV, the lowest energy that is looked at, so no onset is given. A clear window, in which it stays under 1 just above the plasmon, is looked for only where the plasmon lies under 5 eV.", "At 633 nm, depending on the polarisation, it reflects 64% across c and 70% along c, a contrast of 5 points by the unrounded values.", "The absorption of a small sphere of it in water has no strong, clear peak between 0.5 and 5 eV, but rises to 64 μm² per μm³ by 5 eV. The sphere's plasmon needs ε₁ near −3.5 and a small ε₂.", "From 1.51 eV to 1.81 eV, ε₁ is negative for one polarisation and positive for another, and that is the widest of several such stretches. But to count as hyperbolic it has to be larger in size than ε₂ in both, and no such range is 0.05 eV wide. Within that stretch it comes nearest at 1.68 eV, where ε is 4.9 + 31i across c and −6.0 + 35i along c."]}, "run_times": {"this_property": ["r²SCAN single point with independent-particle optics (4 atoms, 726 k-points, 363-point k-mesh for the optics, 76 bands, k·p interpolation between the k-points): 22 s on 4 vCPUs (AMD EPYC)."]}}